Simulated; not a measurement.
{"formula": "ZnSb2O3Cl2", "space_group": "Pnma", "property": "electric field gradients and quadrupole couplings", "method": {"name": "r²SCAN+rVV10", "program": "dft", "known_error": "In our tests on 74 crystals, 83 quadrupole couplings of various elements lay typically 10% from the measured ones, and within 25% four times in five, though small ones can be far off."}, "notes": ["The gradients are for atoms at rest. Vzz is the tensor's principal value of largest size. A coupling is the size of eQVzz/h, for the isotope's tabulated quadrupole moment Q (Stone, IAEA, INDC(NDS)-0833, 2021). A site's number counts its element's sites in the structure's order.", "Spin–orbit coupling is left out, which can move the gradients at and beside Sb. In our tests it moved some heavy elements' by next to nothing, and Bi's in Bi₂Se₃ by over half.", "The remaining notes are on the crystal's structure and ground state.", "The gap in r²SCAN+rVV10 is typically 20 to 30% too narrow, by our tests."], "caution": "Some of these results are doubtful; see the notes after them.", "structure": {"cell": {"a": 16.98, "b": 5.546, "c": 6.44}, "sites": [["Zn", "4c", 0.0902, 0.25, 0.0206], ["Sb", "4c", 0.2428, 0.25, 0.7542], ["Sb", "4c", 0.3854, 0.25, 0.1807], ["O", "4c", 0.2836, 0.25, 0.0373], ["O", "8d", 0.1591, 0.0167, 0.8542], ["Cl", "4c", 0.1222, 0.25, 0.3584], ["Cl", "4c", 0.4713, 0.25, 0.6328]], "relaxed_in": "r²SCAN+rVV10", "starting_structure": "a measured one from the Crystallography Open Database"}, "values": {"sites": {"Zn": {"Vzz_1e21_V_per_m2": 4.61, "asymmetry": 0.56, "isotope": "67Zn", "quadrupole_coupling_size_MHz": 13.6, "highest_NQR_line_MHz": 3.87}, "Sb1": {"Vzz_1e21_V_per_m2": -37.2, "asymmetry": 0.36, "isotope": "121Sb", "quadrupole_coupling_size_MHz": 489, "highest_NQR_line_MHz": 143}, "Sb2": {"Vzz_1e21_V_per_m2": -38.0, "asymmetry": 0.14, "isotope": "121Sb", "quadrupole_coupling_size_MHz": 498, "highest_NQR_line_MHz": 149}, "O1": {"Vzz_1e21_V_per_m2": 9.4, "asymmetry": 0.37, "isotope": "17O", "quadrupole_coupling_size_MHz": 5.82, "highest_NQR_line_MHz": 1.7}, "O2": {"Vzz_1e21_V_per_m2": -8.04, "asymmetry": 0.86, "isotope": "17O", "quadrupole_coupling_size_MHz": 4.98, "highest_NQR_line_MHz": 1.35}, "Cl1": {"Vzz_1e21_V_per_m2": 12.0, "asymmetry": 0.11, "Vzz_axis": "towards a neighbouring Zn", "isotope": "35Cl", "quadrupole_coupling_size_MHz": 23.7, "highest_NQR_line_MHz": 11.9}, "Cl2": {"Vzz_1e21_V_per_m2": 9.56, "asymmetry": 0.24, "Vzz_axis": "towards a neighbouring Zn", "isotope": "35Cl", "quadrupole_coupling_size_MHz": 18.9, "highest_NQR_line_MHz": 9.54}}}, "ground_state": {"method": "r²SCAN+rVV10", "program": "dft", "energy_above_hull_meV_per_atom": 0, "magnetic_order": "none"}, "notes_on_the_results": {"notes": ["By Löwdin's projections, Cl1's p orbital along the axis of Vzz holds 1.78 electrons, and the two across it 1.93 each on average; Cl2's p orbital along the axis of Vzz holds 1.80 electrons, and the two across it 1.92 each on average. These counts move charge from anions to cations, so they compare only between sites with like neighbours, and to about 0.03 electron. In our tests an imbalance of under 0.2 electron followed the gradient poorly.", "Where the asymmetry is near 1, Vzz's sign and axis say little."]}, "run_times": {"this_property": ["r²SCAN+rVV10 single point with electric field gradients (32 atoms, 72 k-points): 22 s on 16 vCPUs (AMD EPYC).", "r²SCAN+rVV10 single point (32 atoms, 72 k-points): 32 s on 16 vCPUs (AMD EPYC).", "Together these used 14 vCPU-minutes."]}}